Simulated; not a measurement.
{"formula": "Rb3BAs2", "space_group": "C2/c", "property": "lattice thermal conductivity", "of": {"temperature_K": 300}, "method": {"name": "the phonons' Boltzmann equation with three-phonon, four-phonon and isotope scattering, and wave-like tunnelling between branches, on forces from r²SCAN+rVV10", "program": "The DFT code, phono3py 4.13 and FourPhonon 1.3, with our own scripts for the force constants", "known_error": "In our test of r²SCAN near 300 K on 7 crystals with such strongly damped phonons, it was typically a factor of 1.4 from the measured value, and mostly too low."}, "notes": ["The conductivity is a mean over directions, for the perfect lattice as it is at 0 K, whether or not that survives to this temperature.", "The force constants were fitted to the forces in 118 randomly displaced supercells, with Born charges found by perturbation theory with r²SCAN.", "The strongest bonds set the cubic forces' share, which says little of a loosely held atom.", "The carriers' medians are weighted by the heat that each mode carries, and that of the free path needn't be the product of the other two. These medians follow whichever modes still carry the heat, so more scattering can raise them.", "Branches are counted from the lowest at each wavevector.", "The phonons' mesh has 686 wavevectors, and a listed mode's share of the heat is that of all its equivalent wavevectors together. The modes nearest Γ also stand for the longer waves that the mesh misses, so their shares, and those of the lowest frequencies, depend on the mesh. The four-phonon rates are sampled at random, so the lifetime and share of a mode that is scattered mostly that way can be far off.", "Tunnelling between branches is in the conductivity, and is left out of the shares of the heat and of the medians.", "An element's sites are numbered in the order in which the structure lists them.", "Wavevectors q are in the reciprocal axes of the conventional cell.", "The remaining notes are on the crystal's structure and ground state.", "The gap in r²SCAN+rVV10 is typically 20 to 30% too narrow, by our tests."], "caution": "Some of these results are doubtful; see the notes after them.", "structure": {"cell": {"a": 9.693, "b": 9.356, "c": 9.621, "beta": 111.25}, "sites": [["Rb", "4e", 0, 0.1502, 0.25], ["Rb", "8f", 0.2058, 0.447, 0.9833], ["B", "4e", 0, 0.7833, 0.25], ["As", "8f", 0.126, 0.2201, 0.6421]], "relaxed_in": "r²SCAN+rVV10", "starting_structure": "a calculated one from the Materials Project"}, "values": {"conductivity_W_per_m_K": 0.61, "conductivity_by_axis_W_per_m_K": {"a": 0.67, "b": 0.49, "c": 0.68}, "isotopically_pure_conductivity_W_per_m_K": 0.61, "conductivity_in_100_nm_grains_W_per_m_K": 0.53, "conductivity_by_axis_within_one_100_nm_grain_W_per_m_K": {"a": 0.57, "b": 0.43, "c": 0.58}, "frequency_below_which_heat_is_carried_in_100_nm_grains_cm-1": {"50%": 31, "90%": 75}, "percent_of_heat_by_the_lowest_three_branches_in_100_nm_grains": 64, "lattice_thermal_diffusivity_mm2_per_s": 0.55, "isochoric_heat_capacity_MJ_per_m3_K": 1.12, "heat_carriers": {"median_free_path_nm": 10, "median_speed_km_per_s": 1.6, "median_lifetime_ps": 5.7, "percent_of_heat_capacity_that_carries_half_the_heat": 0.96}, "frequency_below_which_heat_is_carried_cm-1": {"50%": 27, "90%": 70}, "percent_of_heat_by_frequency_cm-1": {"0 to 10": 8, "10 to 20": 23, "20 to 30": 23, "30 to 40": 17, "40 to 50": 7, "50 to 60": 6, "60 to 70": 5, "70 to 80": 4, "80 to 90": 3, "over 90": 4}, "percent_of_heat_by_branch": {"1": 18, "2": 27, "3": 25, "4": 4, "5": 3, "6": 2, "7 to 36": 22}, "modes_that_carry_the_most_heat": [{"branch": 1, "at": "q = (0, 0, 1/7)", "equivalent_wavevectors": 2, "frequency_cm-1": 9, "speed_km_per_s": 2.1, "lifetime_ps": 57, "percent_of_heat": 2.9}, {"branch": 3, "at": "q = (1/7, 0, −1/7)", "equivalent_wavevectors": 2, "frequency_cm-1": 20, "speed_km_per_s": 3.3, "lifetime_ps": 21, "percent_of_heat": 2.7}, {"branch": 2, "at": "q = (1/7, 0, 0)", "equivalent_wavevectors": 2, "frequency_cm-1": 11, "speed_km_per_s": 2.0, "lifetime_ps": 52, "percent_of_heat": 2.4}, {"branch": 3, "at": "q = (1/7, 1/7, 0)", "equivalent_wavevectors": 4, "frequency_cm-1": 21, "speed_km_per_s": 2.8, "lifetime_ps": 13, "percent_of_heat": 1.9}, {"branch": 3, "at": "q = (0, 1/7, 0)", "equivalent_wavevectors": 2, "frequency_cm-1": 14, "speed_km_per_s": 2.8, "lifetime_ps": 20, "percent_of_heat": 1.8}, {"branch": 3, "at": "q = (0, 1/7, 1/7)", "equivalent_wavevectors": 4, "frequency_cm-1": 22, "speed_km_per_s": 2.9, "lifetime_ps": 11, "percent_of_heat": 1.8}, {"branch": 3, "at": "q = (0, 0, 1/7)", "equivalent_wavevectors": 2, "frequency_cm-1": 16, "speed_km_per_s": 2.9, "lifetime_ps": 18, "percent_of_heat": 1.7}, {"branch": 2, "at": "q = (0, 1/7, 1/7)", "equivalent_wavevectors": 4, "frequency_cm-1": 11, "speed_km_per_s": 1.9, "lifetime_ps": 23, "percent_of_heat": 1.7}], "heat_capacity_weighted_anharmonic_linewidth_percent_of_frequency": 4.3, "cubic_forces_at_classical_thermal_displacements_percent_of_harmonic": 24, "four_phonon_percent_of_heat_carrying_phonons_scattering": 18, "tunnelling_percent_of_conductivity": 23}, "ground_state": {"method": "r²SCAN+rVV10", "program": "dft", "energy_above_hull_meV_per_atom": 0, "magnetic_order": "none"}, "notes_on_the_results": {"notes": ["The conductivity would be 20% higher without four-phonon scattering, and unchanged in the relaxation-time approximation.", "Our own correction for the longest sound waves, which phono3py's mesh samples poorly, gives 10% of the conductivity.", "The grains' walls are taken to scatter every phonon. The conductivity in grains includes 0.14 W/(m K) of tunnelling, which was calculated again with the walls' scattering added to the modes' widths. The values by axis within one grain include tunnelling.", "Tunnelling isn't calculated again for the mean values without four-phonon scattering and with one isotope of each element, but is held at 0.14 W/(m K).", "By the fitted force constants, the lowest optical mode at Γ is 45 cm⁻¹, with 72% of its kinetic energy on Rb (53% on Rb2 and 19% on Rb1) and 28% on As; and the lowest mode of the waves that double the cell, at q = (0, 0, 1/2), is 28 cm⁻¹, with 61% of its kinetic energy on Rb (36% on Rb2 and 25% on Rb1) and 37% on As. Under 40 cm⁻¹ the fit can be off by tens of cm⁻¹, and can hide a weak instability. A mode can be low because its atoms are heavy, so these shares needn't show which atom is held most loosely.", "At 300 K its phonons are strongly damped. Heat then also shifts their frequencies, which is left out, and can change the value by a third or more.", "A separate calculation of its harmonic spectrum, by frozen waves, found no imaginary mode at its own wavevectors."]}, "run_times": {"this_property": ["Drawing of randomly displaced supercells: 1 s on 4 vCPUs (Intel Xeon).", "r²SCAN+rVV10 single point, 122 runs: from 9 s (48 atoms, 4 k-points) to 37 s (60 atoms, 12 k-points) on 16 vCPUs (AMD EPYC), summing to 31 min.", "r²SCAN DFPT permittivity and Born charges with their ground state (12 atoms, 45 k-points, further k-points of its own for the field's response): 32 s on 16 vCPUs (AMD EPYC).", "phono3py and FourPhonon, phonon Boltzmann transport with three-phonon scattering and randomly sampled four-phonon processes, after a fit of force constants to given forces (12 atoms, 686 three-phonon q-points): 5.5 min on 16 vCPUs (AMD EPYC).", "Together these used 10 vCPU-hours."]}}